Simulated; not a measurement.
{"fragment": "Co(CO)2", "formula": "CoC2O2", "face": "CoSi₂(110)", "about": "Part of a network of reactions for the thermal atomic layer deposition of CoSi2 on itself. The slab was cut from the crystal at rev-vdW-DF2's lattice (a = 5.349 Å), and is 7.6 Å thick, with its lowest 60% of atoms held and Co and Si outermost. In rev-vdW-DF2 its surface energy is 16% above that of the lowest face that was tried, (111), at chemical potentials midway between those of the film's equilibria with its two neighbouring solids. In rev-vdW-DF2's tests of this slab with Cl, CO and an adatom, a finer k-mesh than the energies' moved an energy of adsorption by up to 0.03 eV (1.8%), a wider cell (where the site was the same) by 0.02 eV (1.3%), and more held layers by 0.03 eV (1.8%), where the percentages are of those energies' mean size.", "method": "Plane-wave PAW DFT. rev-vdW-DF2 made the structures and vibrations, from starts that learned potentials proposed, and r²SCAN+rVV10, optB88-vdW and RPBE are single points on those structures. optB88-vdW is close kin to rev-vdW-DF2, so their agreement shows little, and RPBE has no dispersion, so it binds large fragments too weakly. A star marks what is adsorbed. Each fragment is alone in its cell on a clean face, where a film that grows is crowded and rough. Energies are electronic, with no zero-point energy unless they say so. The slab is Co30Si60, with its lowest 54 atoms held, in a cell of 1.21 nm² by 25 Å, with a dipole correction. Its k-mesh is 2×2 shifted for structures and 3×3 shifted for energies, which are extrapolated from a Gaussian smearing of 0.2 eV. Each energy had a search for lower electronic states. rev-vdW-DF2's also tested for a magnet, and the other methods have spin only where it found one. Free molecules and solids were relaxed in rev-vdW-DF2 too, in cells and meshes of their own, and each method has one cutoff for them and the slab. Atoms count as bonded within 1.22 times the sum of their covalent radii plus 0.1 Å, and hollows of different stacking aren't told apart. Wavenumbers are with the slab held still, so by the reduced mass the stretch of a bond to one of its atoms is too low, by up to about half where that atom is much the lighter.", "search": "The learned potential PET-MAD relaxed 112 starts, which were made by docking it at random sites. It then tried 96 changes to the lowest. Another learned potential relaxed 144 more starts. DFT relaxed 5 of the proposed structures.", "known_errors": ["Against 9 binding energies of H, O and small molecules on Ru, Rh and Ir, derived from measurements, the mean absolute error was 0.33 eV (29% of the mean size) in rev-vdW-DF2, 0.49 (43%) in r²SCAN+rVV10, 0.33 (29%) in optB88-vdW and 0.29 (25%) in RPBE. In rev-vdW-DF2, all of them were too strong. RPBE's error is mostly that of NH₃ and two alkanes, which it binds too weakly or not at all. In rev-vdW-DF2, 7 differences between them of over 0.2 eV (0.61 on average) were 25% off, and 100% had the right sign. So rev-vdW-DF2 missed our pass mark (0.2 eV and 25%, with differences under 50% off and 85% right in sign). Trends between faces are barely tested. No measured case had a halogen, a precursor or a large ligand, or was on Mo or a compound.", "In all 26 whole reactions that were checked against tabulated enthalpies (of metal halides, carbonyls and RuO₄), all four methods put the way from the gaseous precursor to the film too far uphill, by a mean 1.6 to 1.9 eV a molecule (47% to 57% of the mean size). Their spread doesn't show this error, and how it's shared among the steps is unknown.", "A random 75 early fragments were searched again, about three times as hard and from another seed. In rev-vdW-DF2 that found a state over 0.1 eV lower (3% of a mean formation energy) in 6 of them, by at most 0.8 eV. The larger ones among them had had about 50 to 65 starts on PET-MAD, where later ones have 112."], "first_starts_that_became_something_else_on_PET-MAD": {"Co(CO)* + CO*": 11, "CoC(CO)* + O*": 2, "CoOC(CO)*": 1}, "formation_energy_eV": {"reaction": "Co(solid) + 2 CH4(g) + 2 H2O(g) → Co(CO)2* + 6 H2(g)", "rev-vdW-DF2": 2.44, "r²SCAN+rVV10": 2.98, "optB88-vdW": 2.24, "RPBE": 2.95, "range": "0.74 eV, 28% of their mean size (0.74 eV without RPBE)", "signs": "agree"}, "in_rev-vdW-DF2": {"bonded": "Co to 2 Co and 2 Si", "bonds_to_the_slab_Å": {"Co1–Si(s)": [2.21, 2.21], "Co1–Co(s)": [2.47, 2.47]}, "own_bonds_Å": {"Co1–C2": 1.77, "C2–O3": 1.16, "Co1–C4": 1.77, "C4–O5": 1.16}, "bader_charge_e": -0.39, "bader_charges_e": {"Co1": 0.09, "C2": 0.87, "O3": -1.11, "C4": 0.87, "O5": -1.11}, "work_function_eV": {"clean": 5.09, "with_it": 5.45}, "d_band_centre_of_the_bonded_atoms_when_clean_eV": -1.17, "largest_move_of_a_slab_atom_Å": 0.16, "wavenumbers_cm-1": "33 39 54 87 130 187 200 364 392 430 477 529 536 1963 1990", "poses_and_their_eV_above_it_on_the_structures_mesh": [["Co to 2 Co and 2 Si", 0.0], ["Co to 1 Co and 4 Si; C to 1 Co", 0.12], ["Co to 2 Si", 0.12]], "structure_Å": "Co1 0.00 0.00 1.64; C2 0.46 -1.34 2.70; O3 0.75 -2.18 3.44; C4 -0.46 1.34 2.70; O5 -0.75 2.18 3.44; Co(s) -0.63 1.78 0.05; Co(s) 0.63 -1.78 0.05; Si(s) 1.41 0.50 0.02; Si(s) -1.41 -0.50 0.02"}, "doubts": ["Some of these results are doubtful; see the notes after them."], "notes_on_the_results": {"doubts": ["In DFT 1 of its 5 starts didn't stay whole, and the lowest of those became Co(CO)* + CO*, so this minimum may be a high and short-lived one, whose energy is no guide to how strongly the face binds it."]}, "run_times": ["a search for a fragment's poses with the learned potential PET-MAD (95 atoms): 1,564 s on 16 vCPUs (AMD EPYC).", "relaxations with a learned potential, and not DFT (95 atoms): 25 s on one shared H100.", "rev-vdW-DF2 relaxation of a slab, 6 runs (90 to 95 atoms): 25 to 287 s each on 16 vCPUs (AMD EPYC, Intel Xeon).", "rev-vdW-DF2 single point on a slab, with a search for lower electronic states, 3 runs (90 to 95 atoms): 59 to 470 s each on 16 vCPUs (AMD EPYC, Intel Xeon).", "r²SCAN+rVV10 single point on a slab, with a search for lower electronic states, 2 runs (90 to 95 atoms): 132 to 541 s each on 16 vCPUs (AMD EPYC, Intel Xeon).", "optB88-vdW single point on a slab, with a search for lower electronic states, 2 runs (90 to 95 atoms): 103 to 154 s each on 16 vCPUs (AMD EPYC, Intel Xeon).", "RPBE single point on a slab, with a search for lower electronic states, 2 runs (90 to 95 atoms): 38 to 45 s each on 16 vCPUs (AMD EPYC).", "rev-vdW-DF2 force constants of an adsorbate by finite differences in the DFT code (95 atoms): 1,542 s on 16 vCPUs (Intel Xeon)."]}